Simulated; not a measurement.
{"formula": "BN", "space_group": "F-43m", "property": "the elastic constants, and the bulk, shear and Young's moduli", "method": {"name": "small strains, starting from the crystal as relaxed in revTPSS", "program": "VASP 6.6.1", "run_in": "revTPSS", "as_run": ["VASP strained the relaxed crystal, in revTPSS."], "in_general": "The cell is strained slightly along each independent direction, its atoms are relaxed, and the elastic constants are read from the stresses, in the ground state's own method and magnetic order. The moduli are Hill's means for a dense polycrystal at 0 K. They say how a perfect crystal gives at first, and nothing of when it yields or breaks. Our DFT code, VASP or ABINIT gives the forces and stresses, and our own scripts fit the constants to them. Outside our DFT code they also relax the atoms, and they correct VASP's stress for its cutoff."}, "notes": ["VASP strained the relaxed crystal, in revTPSS."], "structure": {"cell": {"a": 3.615}, "sites": [["B", "4a", 0, 0, 0], ["N", "4c", 0.25, 0.25, 0.25]], "relaxed_in": "revTPSS", "starting_structure": "a measured one from the Crystallography Open Database"}, "values": {"bulk_modulus_in_GPa": 379, "shear_modulus_in_GPa": 383, "Young's_modulus_in_GPa": 860}, "notes_on_the_results": {"notes": ["Elastic constants in GPa (atoms relaxed under strains of about 1%): C₁₁ = 781, C₁₂ = 177, C₄₄ = 449.", "A polycrystal, by Hill's mean: bulk modulus 379 GPa, shear modulus 383 GPa, Young's modulus 860 GPa, Poisson's ratio 0.12."]}, "run_times": {"this_calculation": ["The learned potential PET-OMat, finite-difference Hessian to precondition DFT's relaxation, 2 runs (2 atoms): 8 to 9 s each on 4 vCPUs (AMD EPYC).", "VASP, revTPSS relaxation in a fixed cell for the elastic constants, 2 runs (2 atoms, 11×11×11 k-mesh, 2 steps): 24 to 36 s each on 4 vCPUs (AMD EPYC).", "Together these used 5.1 vCPU-minutes."]}}